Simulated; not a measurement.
{"formula": "CuFeS2", "space_group": "I-42d", "property": "relaxed structure and ground state", "method": {"name": "LAK", "program": "VASP 6.6.1", "in_general": "The crystal is relaxed with density functional theory in VASP, a plane-wave PAW code, using LAK, a meta-GGA functional, with spin. DFT starts from a learned potential's guess (PET-MAD or PET-OMat) where that lies near the starting structure, and from the starting structure too where the guess goes far. A few collinear magnetic orders are tried wherever a moment survives, and the relaxation keeps the starting symmetry unless such an order lowers it. All this is at 0 K, for perfectly ordered crystals, without zero-point energy, spin–orbit coupling, a Hubbard U or long-range dispersion forces. VASP gives the energies, forces and stresses, and our own optimiser moves the atoms and the cell, with the stress corrected for the finite cutoff."}, "structure": {"cell": {"a": 5.368, "c": 10.642}, "sites": [["Cu", "4a", 0, 0, 0], ["Fe", "4b", 0, 0, 0.5], ["S", "8d", 0.2568, 0.25, 0.125]], "relaxed_in": "LAK", "starting_structure": "a measured one from the Crystallography Open Database", "before_relaxation": {"space_group": "I-42d", "cell": {"a": 5.289, "c": 10.422}, "sites": [["Cu", "4a", 0, 0, 0], ["Fe", "4b", 0, 0, 0.5], ["S", "8d", 0.2574, 0.25, 0.125]]}}, "values": {"volume_Å3_per_atom": 19.16, "density_g_per_cm3": 3.98, "formation_energy_eV_per_atom": -0.626, "band_gap_eV": 0.66, "least_direct_gap_eV": 0.89, "magnetic_order": "antiferromagnetic", "net_spin_moment_μB_per_formula_unit": 0.0, "largest_atomic_spin_moment_μB": 3.58}, "measured": ["Measured at an unlisted temperature: a = 5.289 Å and c = 10.422 Å (Elliot, Acta Crystallographica B, 2010; COD 2104742). The relaxed volume is 5.2% larger. In the measured cell, the relaxed fractional coordinates put every atom within 0.01 Å of its measured place."], "notes_on_the_results": {"notes": ["Relaxed CuFeS₂: space group I-42d, 8 atoms in the primitive cell, 19.16 Å³ per atom, 3.98 g/cm³", "Neighbours: Cu has 4 S at 2.34 Å [CuS₄ tetrahedron]. Fe has 4 S at 2.30 Å [FeS₄ tetrahedron]. S has 2 Fe at 2.30 Å and 2 Cu at 2.34 Å. The shortest Cu–Cu distance is 3.78 Å, Cu–Fe 3.78 Å and Fe–Fe 3.78 Å.", "Formation energy: −0.626 eV per atom, from fcc Cu (space group Fm-3m), ferromagnetic bcc Fe (space group Im-3m) and orthorhombic S₈ (space group Fddd).", "Magnetism: antiferromagnetic, with no net moment. Spins are opposed in all of the Fe–Fe pairs at 3.78 Å and in none at 5.37 Å. The spins form alternating (001) layers, 2.7 Å apart. The moments within atomic spheres, whose radii are about 0.4 of each atom's shortest bond and so grow with it, are Fe ±3.58 μB.", "This is the lowest state found from seven collinear starts. On the structure relaxed from parallel spins, rougher runs with fewer k-points give the states these energies in meV per Fe, by the share of Fe–Fe pairs that are opposed: this order (all at 3.81 Å and none at 5.40 Å), −312; 3/4 at 3.81 Å and half at 5.40 Å, −256; half at 3.81 Å and none at 5.40 Å, −181; half at 3.81 Å and all at 5.40 Å, −174; parallel, 0. With each relaxed and with the full k-points, this state lies 335 meV per Fe below parallel spins. The list leaves out further states, from −119 up. In the list, the state at 0 is a metal.", "Band gap (LAK): 0.66 eV, indirect, from the zone-boundary point k = (0.5, 0.5, 0) to the zone-boundary point k = (0, 0, 1). The least direct gap is 0.89 eV, at the zone-boundary point k = (0.5, 0.5, 0). Here k is in the reciprocal axes of the conventional cell."]}, "run_times": {"this_calculation": ["VASP, LAK single point, 6 runs (8 atoms, light settings): from 79 s (32 k-points, spin-polarised) to 5.7 min (6×6×6 k-mesh, spin-polarised) on 4 vCPUs, summing to 21 min.", "VASP, LAK single point, 6 runs (spin-polarised): from 2.8 min (8 atoms, 147 k-points) to 19 min (16 atoms, 108 k-points, light settings) on 16 vCPUs, summing to 56 min.", "The learned potential PET-OMat, finite-difference Hessian to precondition DFT's relaxation, 2 runs (8 atoms): 7 to 8 s each on 4 vCPUs (Intel Xeon).", "VASP, LAK relaxation, 2 runs (8 atoms, spin-polarised): 6.1 min (75 k-points, 4 steps) and 34 min (128 k-points, 7 steps) on 16 vCPUs (AMD EPYC).", "VASP, LAK single point with band energies (8 atoms, 147 k-points, bands at 135 k-points, spin-polarised): 6.8 min on 16 vCPUs (Intel Xeon).", "Together these used 29 vCPU-hours."]}}